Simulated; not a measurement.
{"formula": "K2CaZnP2", "space_group": "Ibam", "property": "band gap", "method": {"name": "HSE06, without phonons or spin–orbit coupling, but for the values that name the coupling", "program": "dft", "known_error": "In our tests on 150 semiconductors to which it gave 1 to 4 eV, HSE06 missed the measured gap by 0.3 eV on average, and was up to about 1 eV too narrow in ionic ones."}, "notes": ["HSE06's band edges were sought on its k-mesh, at points where the ground state's bands lie at or near their edges, and where its own levels pointed to a narrower gap. So a place that symmetry doesn't fix is usually taken from those bands, and is only rough.", "Coordinates of k are in the reciprocal axes of the conventional cell."], "values": {"band_gap_eV": 1.97, "gap_type": "indirect", "valence_top_at": "near k = (0.43, 0, 0)", "conduction_bottom_at": "Γ", "least_direct_gap_eV": 2.33, "least_direct_gap_at": "Γ", "band_gap_with_spin_orbit_eV": 1.97}, "structure": {"cell": {"a": 6.55, "b": 14.538, "c": 6.587}, "sites": [["K", "8j", 0.2212, 0.319, 0], ["Ca", "4a", 0, 0, 0.25], ["Zn", "4b", 0.5, 0, 0.25], ["P", "8j", 0.2178, 0.5905, 0]], "relaxed_in": "r²SCAN+rVV10", "starting_structure": "a calculated one from the Alexandria database"}, "ground_state": {"method": "r²SCAN+rVV10", "program": "dft", "energy_above_hull_meV_per_atom": 52, "band_gap_eV": 1.68, "magnetic_order": "none"}, "notes_on_the_results": {"notes": ["Spin–orbit coupling doesn't change the gap in r²SCAN on this structure, and so is taken not to change HSE06's."]}, "run_times": {"this_property": ["HSE06 single point with band energies (12 atoms, 32 k-points, bands at 8 k-points): 24 s on 16 vCPUs (Intel Xeon).", "r²SCAN single point, 2 runs (12 atoms): 8 s (32 k-points) and 22 s (128 k-points) on 4 vCPUs (Intel Xeon).", "r²SCAN single point with band energies (12 atoms, 32 k-points, bands at 60 k-points): 7 s on 16 vCPUs (Intel Xeon).", "r²SCAN single point with band energies (12 atoms, 32 k-points, bands at 18 k-points): 10 s on 4 vCPUs (Intel Xeon).", "r²SCAN+SOC single point with band energies (12 atoms, 32 k-points, with a search for the band edges over many further k-points): 16 s on 16 vCPUs (Intel Xeon).", "Together these used 15 vCPU-minutes.", "Of these, the runs added for a study of the band edges with spin–orbit coupling (methods run: r²SCAN, r²SCAN+SOC) used 8.8 vCPU-minutes.", "A calculation may also rest on runs that weren't added for it."]}}